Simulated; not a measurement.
{"formula": "La4SbNSe2", "space_group": "Cmcm", "property": "plasma frequency and Fermi velocity", "method": {"name": "r²SCAN+rVV10", "program": "The DFT code and BoltzTraP2 26.3.1", "known_error": "In our tests on 28 metals, its plasma frequencies missed the measured ones by 13% in the median and were mostly too high, most of all in the magnets Fe and FeSn, at 1.7 and 2.6 times the measured."}, "notes": ["BoltzTraP2 interpolated the bands from 258 irreducible k-points. The sums over the Fermi surface are at 300 K, without spin–orbit coupling. The plasma frequency is Drude's, unscreened. All electrons are taken to have one mean free path λ, which isn't calculated. Correlations that make electrons heavier are left out."], "values": {"plasma_frequency_eV": 2.07, "rms_fermi_velocity_1e5_m_per_s": 2.9, "resistivity_times_mean_free_path_1e-16_ohm_m2": 34.6, "lowest_plasma_frequency_eV": 1.41, "highest_plasma_frequency_eV": 2.39, "resistivity_times_mean_free_path_along_best_axis_1e-16_ohm_m2": 27.2, "resistivity_times_mean_free_path_along_worst_axis_1e-16_ohm_m2": 68.1}, "structure": {"cell": {"a": 4.278, "b": 14.272, "c": 15.022}, "sites": [["La", "4a", 0, 0, 0], ["La", "4c", 0, 0.4207, 0.25], ["La", "8f", 0, 0.2685, 0.6306], ["Sb", "4c", 0, 0.1001, 0.25], ["N", "4c", 0, 0.8312, 0.25], ["Se", "8f", 0, 0.3639, 0.0557]], "relaxed_in": "r²SCAN+rVV10", "starting_structure": "a calculated one from the Alexandria database"}, "ground_state": {"method": "r²SCAN+rVV10", "program": "dft", "energy_above_hull_meV_per_atom": 80, "magnetic_order": "none"}, "notes_on_the_results": {"notes": ["The plasma frequency is 2.39 eV along a, 2.28 along b and 1.41 along c, with a root mean square of 2.07. On their own k-mesh, these sums have 0.56 states per eV and atom at the Fermi level.", "The resistivity times λ is 27.2 × 10⁻¹⁶ Ω m² along a, 28.4 along b and 68.1 along c, with a harmonic mean of 34.6."]}, "run_times": {"this_property": ["r²SCAN+rVV10 single point with band energies, 5 runs (16 atoms, 96 k-points): from 26 s (bands at 48 k-points) to 39 s (bands at 320 k-points) on 16 vCPUs, summing to 2.8 min.", "BoltzTraP2, band interpolation and Boltzmann transport, 3 runs (16 atoms, 6 bands): from 3 s (96 irreducible k-points) to 4 s (258 irreducible k-points) on 4 vCPUs (AMD EPYC), summing to 11 s.", "Together these used 45 vCPU-minutes."]}}